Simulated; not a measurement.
{"formula": "NiAl2GeO6", "space_group": "R3", "property": "orbital make-up of the electronic states", "method": {"name": "r²SCAN+U (U = 2.4 eV on Ni), with Löwdin's projections of the states", "program": "our DFT code", "known_error": "In our tests on eleven compounds of Cr to Ni, VASP's U, which acts on other orbitals than our DFT code's, gave the d states 1 to 9 points more of the valence edge, in one made the lowest empty state another band's, and moved the d states' centre up by up to 0.4 eV and the anion's p down by up to 0.6 in the five where those were compared, while another choice of orbitals often changes a share by 10 to 60% of itself."}, "notes": ["Our DFT code projects the states on free atoms' orbitals, made orthogonal by Löwdin's method, and our own script averages over energy, so counts and shares are approximate.", "A shell's centre is the mean energy of the middle 80% of its filled states, over all its element's atoms, and its marks are the means around their 10% and 90% points. Its count includes its share of the bonds, so a formally empty shell has one too.", "What a shell has below the lowest energy that is counted, as in the 2s bands of N, O and F, is left out, so its count can be short.", "Energies are from the valence-band top, and states are counted down to −12 eV, or −17 for Ge 4s. A shell may have gaps between its marks, so its centre is a mean and needn't be a level. Weight in a distant band can pull a mark far out, and the centre too.", "The U lowers the filled states of the shell that it acts on and raises the empty ones, so these figures depend on its size.", "The shares of the highest filled and the lowest empty state are means over any states that are degenerate with them. Those within 0.3 eV can differ, since a flatter band nearby can outweigh that state.", "The rest of the states lies in shells that aren't named, such as most elements' outer s, or in no orbital, as between the atoms. At the lowest empty state it is so large that the named shells are a poor description. Most metals' empty p shells aren't projected on, so their neighbours' counts and shares take in part of that weight.", "The remaining notes are on the crystal's structure and ground state.", "In our tests on oxides of divalent Mn or Ni, the gap in r²SCAN with a U was mostly too narrow, by up to 1.8 eV.", "r²SCAN+U can choose the wrong magnetic order, or give one to a crystal that really has none."], "caution": "The crystal's structure or ground state is in some doubt; see the notes after the results.", "values": {"filled_shells": {"Ni 3d": {"electrons_per_atom": 8.2, "centre_eV": -2.23, "lower_mark_eV": -5.0, "upper_mark_eV": -0.6}, "Al 3p": {"electrons_per_atom": 0.7, "centre_eV": -4.47, "lower_mark_eV": -6.4, "upper_mark_eV": -2.1}, "Ge 4s": {"electrons_per_atom": 0.6, "centre_eV": -7.97, "lower_mark_eV": -8.4, "upper_mark_eV": -4.4}, "Ge 4p": {"electrons_per_atom": 1.0, "centre_eV": -4.98, "lower_mark_eV": -6.5, "upper_mark_eV": -2.4}, "O 2p": {"electrons_per_atom": 5.1, "centre_eV": -3.18, "lower_mark_eV": -6.4, "upper_mark_eV": -0.9}}, "shares_within_0.3_eV_of_the_valence_band_top_percent": {"O 2p": 72, "Ni 3d": 25, "Al 3p": 1, "the rest": 3}, "shares_within_0.3_eV_of_the_conduction_band_bottom_percent": {"Ni 3d": 81, "O 2p": 12, "Ge 4s": 2, "Ge 4p": 1, "Al 3p": 1, "the rest": 4}, "shares_of_the_highest_filled_state_percent": {"O 2p": 75, "Ni 3d": 23, "the rest": 2}, "shares_of_the_lowest_empty_state_percent": {"Ge 4s": 27, "O 2p": 11, "Ge 4p": 1, "Al 3p": 1, "the rest": 60}}, "structure": {"cell": {"a": 4.86, "c": 13.235}, "sites": [["Ni", "3a", 0, 0, 0], ["Al", "3a", 0, 0, 0.2059], ["Al", "3a", 0, 0, 0.7067], ["Ge", "3a", 0, 0, 0.5058], ["O", "9b", 0.0178, 0.3467, 0.7765], ["O", "9b", 0.0537, 0.6948, 0.2709]], "relaxed_in": "r²SCAN+U (U = 2.4 eV on Ni)", "starting_structure": "a calculated one from the Alexandria database"}, "ground_state": {"method": "r²SCAN+U", "program": "our DFT code", "energy_above_hull_meV_per_atom": 38, "magnetic_order": "antiferromagnetic", "kind_of_order_is_decided_in_this_method": false}, "notes_on_the_results": {"notes": ["The remaining notes are on the crystal's structure and ground state.", "The magnetic order is undecided, since the lowest states are too close to rank with confidence.", "The gap depends on the order: in r²SCAN+U and on the same k-points, another state, with a net moment of 2.0 μB per formula unit, has a gap that is 0.21 eV narrower."]}, "run_times": {"this_property": ["Our DFT code, r²SCAN+U single point with density of states (20 atoms, 6×6×6 k-mesh, 13×13×13 k-mesh for the density of states, spin-polarised): 3.2 min on 16 vCPUs (AMD EPYC)."]}}